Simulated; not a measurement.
{"formula": "Nd2(SO4)3", "space_group": "C2/c", "property": "relaxed structure and formation energy", "method": {"name": "r²SCAN", "program": "our DFT code", "known_error": "On compounds of trivalent lanthanides with 4f in the core in our tests, it missed measured volumes by 1.5% and five formation enthalpies by 0.1 eV per atom on average. Its competing phases and elements may have used any of our builds. Put on one zero, their energies agreed within 0.13 meV per atom in nine of ten, but about one magnetic run in fifty ended in another state."}, "notes": ["A learned potential took the relaxation's first steps, and DFT finished it. No distortion of lower symmetry was looked for, except any that an order of spins or orbitals brings, so the crystal may be unstable against one.", "The hull is built from a list of measured and predicted phases of these elements, in the same method. Most of those were relaxed by a learned potential and then loosely by DFT, which in a few left the potential's cell as it was.", "A label such as S1 counts that element's sites, in the structure's order.", "The formation energy is relative to double hcp Nd, orthorhombic S₈ and O₂ molecules.", "Nd is calculated as trivalent, with its 4f electrons held in the core, so their moment and levels are left out. Its PAW file is pslibrary's, regenerated with an added f projector that was set by agreement with VASP.", "Holding 4f in the core leaves false steps in formation energy from one lanthanide to the next. In our tests against measurement, and relative to La₂O₃, the sesquioxides in plain r²SCAN are bound too weakly by 0.4 eV for each Pr, 0.25 for Nd and 0.1 for Sm, and too strongly by up to 0.1 for Tb to Er and 0.2 for Tm. Gd's and Lu's, with 4f in the valence, are 0.15 and 0.2 too weak on that scale. The steps are smaller in alloys. The energy above the hull mostly cancels these steps. A frozen 4f shell overstates the lanthanides' contraction. In our r²SCAN tests against measured cells, insulators' volumes were typically 2% too large with Pr or Nd and 1 to 2% too small with Dy to Tm, against 0.5% too large with Y, La or Lu.", "The gap in r²SCAN is usually too narrow, but the 4f levels that are left out, above all Pr's and Tb's, can really lie inside a wide gap, and make the real one narrower still."], "caution": "Some of these results are doubtful; see the notes after them.", "structure": {"cell": {"a": 21.549, "b": 6.698, "c": 6.941, "beta": 106.97}, "sites": [["Nd", "8f", 0.1318, 0.1452, 0.1323], ["S", "4e", 0, 0.1668, 0.25], ["S", "8f", 0.1836, 0.3164, 0.6801], ["O", "8f", 0.0235, 0.2861, 0.1088], ["O", "8f", 0.0558, 0.036, 0.3561], ["O", "8f", 0.1476, 0.4968, 0.1272], ["O", "8f", 0.1525, 0.1893, 0.8047], ["O", "8f", 0.1775, 0.1939, 0.4974], ["O", "8f", 0.2489, 0.1471, 0.2091]], "relaxed_in": "r²SCAN", "before_relaxation": {"source": "a measured one from the Crystallography Open Database", "space_group": "C2/c", "cell": {"a": 21.434, "b": 6.673, "c": 6.904, "beta": 107.53}, "sites": [["Nd", "8f", 0.1321, 0.1486, 0.1293], ["S", "4e", 0, 0.1653, 0.25], ["S", "8f", 0.1832, 0.3154, 0.6777], ["O", "8f", 0.0237, 0.2861, 0.11], ["O", "8f", 0.0561, 0.0362, 0.3563], ["O", "8f", 0.1463, 0.4925, 0.1216], ["O", "8f", 0.1521, 0.1908, 0.8003], ["O", "8f", 0.178, 0.1947, 0.4972], ["O", "8f", 0.2497, 0.1451, 0.2079]]}}, "values": {"formation_energy_eV_per_atom": -2.309, "energy_above_hull_meV_per_atom": 0, "band_gap_eV": 6.11, "gap_is_direct": false, "least_direct_gap_eV": 6.14, "density_g_per_cm3": 4.0, "volume_Å3_per_atom": 14.09, "magnetic_order_without_4f_moments": "none", "dimensions_of_bonding": 3, "is_polar": false, "nearest_neighbours_Å": {"S–O": 1.45, "Nd–O": 2.38}, "neighbours": {"Nd": "9 O at 2.38 to 2.75 Å", "S1 and S2": "4 O at 1.45 to 1.50 Å", "O1, O3 and O6": "1 S at 1.45 to 1.46 Å and 1 Nd at 2.38 to 2.48 Å", "O2, O4 and O5": "1 S at 1.48 to 1.50 Å and 2 Nd at 2.45 to 2.75 Å"}, "shortest_distances_of_other_pairs_Å": {"Nd–Nd": 3.98}, "lowest_mixture_of_other_formulas": [{"formula": "Nd2O2(SO4)", "space_group": "C2/c", "share_of_atoms": 0.529, "formation_energy_eV_per_atom": -2.906, "structure_is_by_analogy": true}, {"formula": "SO3", "space_group": "P2_1/c", "share_of_atoms": 0.471, "formation_energy_eV_per_atom": -1.117, "structure_is_from": "the Materials Project"}], "energy_above_that_mixture_meV_per_atom": -244}, "measured": ["Measured at an unlisted temperature: a = 21.434 Å, b = 6.673 Å, c = 6.904 Å and β = 107.53° (Sirotinkin et al., Kristallografiya 22, 1272, 1977; COD 1530780). The relaxed volume is 1.8% larger. In the measured cell, the relaxed fractional coordinates put every atom within 0.05 Å of its measured place.", "Measured: density 3.961 g/cm³ (296 K, sample not very pure, pycnometry).", "Measured: density 4.07 g/cm³ (monoclinic, single crystal, X-ray density, X-ray diffraction).", "Measured: formation enthalpy -2.418 eV/atom (298 K).", "Measured: formation enthalpy -948.1 kcal/mol (298 K).", "Measured: volume 13.85 Å³/atom (diffraction)."], "notes_on_the_results": {"notes": ["Through its 9 O, Nd shares faces with 2 Nd, edges with 2 S, and corners with 5 S. Through its 4 O, S1 shares edges with 2 Nd, and corners with 2 Nd. Through its 4 O, S2 shares an edge with 1 Nd, and corners with 4 Nd.", "Learned potentials relaxed some other structures of this formula and put them higher, and DFT didn't calculate them, so one may still be lower. The nearest is in space group R-3c, and is estimated to lie about 40 meV per atom higher.", "The relaxed crystal is itself among the listed phases, one from the Materials Project, and the Materials Project or the COD lists a sample in its space group.", "No moments survive from a start with parallel spins.", "The band gap is indirect, from a point near k = (0, 0.41, 0) to Γ. The least direct gap lies at Γ. Here k is in the reciprocal axes of the conventional cell."]}, "run_times": {"relaxation_and_ground_state": ["The learned potential PET-OMat, first guess at the structure, which DFT may not use (34 atoms): 14 s on 4 vCPUs (AMD EPYC).", "Our DFT code, r²SCAN single point, 2 runs (34 atoms): 11 s (24 k-points, spin-polarised) and 16 s (96 k-points) on 16 vCPUs (AMD EPYC).", "Our DFT code, r²SCAN relaxation (34 atoms, 24 k-points, 6 steps): 14 s on 16 vCPUs (AMD EPYC).", "Our DFT code, r²SCAN single point with band energies, 3 runs (34 atoms, 24 k-points): from 9 s (bands at 15 k-points) to 18 s (bands at 65 k-points) on 16 vCPUs (AMD EPYC), summing to 37 s.", "Together these used 22 vCPU-minutes."]}}